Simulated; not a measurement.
{"film": "amorphous In–Ga oxide (In:Ga = 2:1)", "defect": "one added H", "method": "Plane-wave PAW DFT in VASP 6.6.1, with the potentials In_d, Ga_d_GW, Zn, O and H, at 450 eV, in a periodic amorphous cell of about 72 metal atoms, made self-consistent at the one k-point (¼, ¼, ¼). Each run begins with a rough one in PBEsol, which in a charged cell gives a BRMIX warning, as it starts from neutral atoms. Every run is a single point at a structure that r²SCAN relaxed in our DFT code, in a cell that a learned potential had quenched. A defect's structure is a minimum from a search about one site. It needn't be the lowest there, nor its charge the stable one. The cell has one defect for about 100 O, and a uniform background cancels any charge. Its O are matched to the perfect film's by the least movement, which also names any vacant site, and a distance from the defect is from the nearest of that site and its H. r²SCAN and LAK are meta-GGAs, and HSE06 is a screened hybrid. A shift is a core electron's binding energy, as XPS sees it, less its element's mean in the perfect cell. An initial-state shift has no hole, and is that of the depth of r²SCAN's 1s level, for the metals too. A shift with the hole comes from the cost in total energy of taking an electron from one atom's O 1s, In 3d, Ga 2p or Zn 2p shell and out of the cell, while the valence electrons relax, without spin, and the atoms and the other core electrons are held. That cost less the 1s level's depth is set against its mean over eight O, or two atoms of that metal, drawn at random from the perfect cell, and the difference is added to the initial-state shift. A defect's cell is aligned with the perfect one on the levels of the half of the atoms that lie furthest from the defect. The atoms described are any hydroxyl's O, the nearest metal to any H on metal and, where electrons are trapped, the nearby metal or pair of metals whose spheres gain most s electrons in r²SCAN. Beside an H, those must also match the metals that hold the electrons in our DFT code. If that leaves no O or no metal, the most changed one is added, which is that within 4 Å whose 1s level the defect moves most, up or down. In, Ga and Zn count as bonded to O within 2.65, 2.35 and 2.5 Å, and to H within 2.45, 2.2 and 2.25, and H to O within 1.3.", "film's_making": "The film is modelled by 8 cubic, periodic and stoichiometric cells of 180 atoms, with no surface and no hydrogen of their own. A learned potential cooled each from a melt, at 10 K/ps from 1,900 to 700 K, at no pressure. r²SCAN relaxed the cells to zero pressure, though a cube keeps a shear stress of about 1 GPa, and aged them: it put a vacancy (neutral, and +2) or a proton at each O, or a hydride beside each metal atom, relaxed, undid that and relaxed again, and kept any form that was over 0.04 eV lower with no O–O or metal–metal bond. A wider search can still find lower ones. A sputtered or ALD film isn't made so, and its structure may differ.", "known_errors": "An initial-state shift can have the wrong sign beside a defect: in our first 450 or so defects, r²SCAN's hole added 0.4 to 1.0 eV at a hydroxyl, and took 0.3 to 1.0 eV from a metal with trapped electrons, 0.2 ± 0.1 from a hydride's metal and 0.1 ± 0.2 from an O beside a vacancy. Beside a charged defect that was alone, with no free carriers, the shifts would be roughly 0.2 eV higher for each positive charge and lower for each negative one, which can be 100% of them, and that isn't added. The few drawn atoms leave the zero of the shifts with a hole unsure by about 0.04 eV, or 8% of a shift of 0.5 eV. In five defects' cells, a cutoff of 600 eV or four k-points moved r²SCAN's shifts by at most 0.01 eV, or 2% of their mean size. Between gases, such shifts were within about 5% of those of PySCF with all electrons, though each metal had only two or three gases. No larger cell was tried, and no second code has repeated a film.", "lab_check": "Against hydroxyls' measured O 1s shifts in eight crystalline hydroxides and oxyhydroxides, r²SCAN's were 14% (0.16 eV) off on average, mostly too small, which passes our bar of 25%. LAK's and HSE06's were 12% off. In amorphous InGaZnO₄, ZnGa₂O₄ and ZnAl₂O₄, seven separations of O 1s from a metal's line, less the same in that metal's own oxide, were 92% (0.23 eV) off in r²SCAN, which misses that bar, though the sources themselves scatter by 0.1 to 0.3 eV. The shifts of metal–metal bonds in GaSe and InSe had the right sign and were 33% too small, but are too few for a test. No shift at a vacancy or a hydride was checked.", "series": "XPS shifts: added H atoms in amorphous In–Ga oxide (In:Ga = 2:1)", "cell": {"name": "cell 2, site 101", "atoms_with_no_defect": "In48 Ga24 O108", "side_Å": 13.15, "film's_density_g/cm³": 6.44}, "charge": "−1", "hydrogen_is": "H on metal", "atoms_within_4_Å_of_the_defect_or_described_below,_by_their_numbers_in_this_cell,_xyz_in_Å": "H 180: 0.00 0.00 0.00; In 35: 0.59 -1.53 0.90; In 40: 0.34 0.36 -1.92; O 121: 2.15 0.10 1.06; O 112: -1.06 -1.24 -1.79; In 37: 1.22 1.96 0.78; Ga 58: -1.86 0.78 1.78; O 119: 0.74 2.31 -1.19; O 158: -0.85 2.24 1.28; O 131: -1.01 -0.70 2.42; O 99: -1.75 1.34 -2.00; O 130: -2.97 -0.19 0.52; O 101: 1.51 -2.58 -0.67; O 146: -0.90 -3.02 0.68; Ga 69: 0.13 -2.63 -1.89; In 2: -3.04 -0.22 -1.63; In 13: -1.23 3.13 -0.90; O 175: 2.48 0.25 -2.44; O 77: 1.38 -2.03 2.75; In 33: -2.66 -2.15 1.45; In 45: 2.41 -0.17 3.13", "about_this_form": ["This form came from a search for H on metal, which usually isn't the lowest at this charge: in r²SCAN a hydroxyl beside a metal–metal bond is often lower."], "atoms": [{"line": "O 1s of atom 112", "is": "the most changed O within 4 Å", "neighbours_(and_how_many_O_each_metal_has)": "Ga at 1.84 Å (4 O), In at 2.13 Å (5 O), In at 2.23 Å (5 O)", "from_the_defect_Å": 2.42, "in_the_perfect_film": "Ga at 1.90 Å (4 O), In at 2.05 Å (6 O), In at 2.17 Å (6 O)", "moved_from_there_Å": 1.03, "initial-state_shift_in_r²SCAN_eV": -0.84, "of_which_the_change_from_the_perfect_film_eV": -0.71, "shift_with_the_hole_eV": {"r²SCAN": -0.88, "LAK": -0.9, "HSE06": -0.91}}, {"line": "In 3d of atom 35", "is": "the nearest metal to an H on metal", "neighbours": "O at 2.07, 2.10, 2.12, 2.26 and 2.36 Å; H at 1.87 Å; nearest metal Ga at 3.04 Å", "from_the_defect_Å": 1.87, "in_the_perfect_film": "O at 2.08, 2.11, 2.14, 2.17, 2.18 and 2.30 Å; nearest metal Ga at 2.85 Å", "moved_from_there_Å": 0.13, "initial-state_shift_in_r²SCAN_eV": -0.23, "of_which_the_change_from_the_perfect_film_eV": 0.35, "shift_with_the_hole_eV": {"r²SCAN": -0.36, "LAK": -0.38, "HSE06": -0.38}}], "other_atoms_within_4_Å": {"columns": "the atom (and its neighbours), its distance from the defect in Å, its initial-state shift in r²SCAN, and the change in that from the perfect film, in eV", "rows": ["In 40 (5 O and 1 H, was 6 O) 1.99 -0.21 0.08", "O 121 (In3Ga) 2.40 -0.01 -0.11", "In 37 (5 O and 1 H, was 5 O) 2.43 -0.19 0.09", "Ga 58 (4 O) 2.69 0.01 0.03", "O 119 (In3) 2.71 -0.49 -0.08", "O 158 (In3Ga) 2.71 0.28 0.08", "O 131 (In3Ga) 2.72 0.07 -0.17", "O 99 (In4) 2.98 -0.43 -0.25", "O 130 (In3Ga) 3.02 0.18 -0.06", "O 101 (In2Ga) 3.06 -0.10 0.29", "O 146 (In2Ga) 3.22 -0.54 0.09", "Ga 69 (4 O) 3.25 -0.56 -0.22", "In 2 (5 O, was 4 O) 3.46 -0.13 -0.27", "In 13 (6 O) 3.48 -0.44 -0.05", "O 175 (In2Ga) 3.49 -0.17 -0.03", "O 77 (In4) 3.69 -0.24 -0.02", "In 33 (6 O) 3.71 -0.41 -0.08", "In 45 (5 O) 3.95 0.38 -0.06"]}, "initial-state_shifts_in_r²SCAN_of_the_cell's_108_O": {"mean_change_from_the_perfect_film_of_the_11_within_4_Å_eV": -0.09, "greatest_eV": {"here": 0.79, "at_the_same_sites_in_the_perfect_film": 0.73}, "number_over_+0.8_eV": {"here": 0, "at_the_same_sites_in_the_perfect_film": 0}}, "rough_addition_to_the_shifts_beside_the_defect_if_it_were_alone,_with_no_background_or_free_carriers,_as_a_point_charge_in_the_film's_calculated_static_permittivity_eV": -0.17, "mean_seconds_for_one_hole_on_16_vCPUs,_with_the_last_two_starting_from_r²SCAN's_orbitals": {"the start in PBEsol": 300, "r²SCAN": 599, "LAK": 912, "HSE06": 3195}, "run_times": ["r²SCAN ground state, with core levels and field gradients, in VASP, 2 runs (180 to 181 atoms): 751 to 943 s each on 16 vCPUs (AMD EPYC, Intel Xeon).", "single points with a core hole in r²SCAN, then LAK, then HSE06, in VASP, 2 runs (181 atoms): 3,504 to 6,513 s each on 16 vCPUs (Intel Xeon).", "LAK ground state, with core levels and field gradients, in VASP (181 atoms): 691 s on 16 vCPUs (Intel Xeon).", "HSE06 ground state, with core levels and field gradients, in VASP (181 atoms): 3,769 s on 16 vCPUs (AMD EPYC)."]}